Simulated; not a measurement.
{"formula": "Na3TbEr2S6", "space_group": "C2/m", "property": "orbital make-up of the electronic states", "method": {"name": "r²SCAN, with Löwdin's projections of the states", "program": "our DFT code", "known_error": "In our tests on 61 crystals, our DFT code and VASP agreed within 0.05 eV on a centre and 1 point on a share nine times in ten, but another choice of orbitals often changes a share by 10 to 60% of itself, and typically moves a centre by 0.1 eV, or by 0.3 for an early metal's d and 0.7 for a metal's p."}, "notes": ["Our DFT code projects the states on free atoms' orbitals, made orthogonal by Löwdin's method, and our own script averages over energy, so counts and shares are approximate.", "A shell's centre is the mean energy of the middle 80% of its filled states, over all its element's atoms, and its marks are the means around their 10% and 90% points. Its count includes its share of the bonds, so a formally empty shell has one too.", "Energies are from the valence-band top, and states are counted down to −17 eV. A shell may have gaps between its marks, so its centre is a mean and needn't be a level. Weight in a distant band can pull a mark far out, and the centre too.", "The shares of the highest filled and the lowest empty state are means over any states that are degenerate with them. Those within 0.3 eV can differ, since a flatter band nearby can outweigh that state.", "The rest of the states lies in shells that aren't named, such as most elements' outer s, or in no orbital, as between the atoms. Most metals' empty p shells aren't projected on, so their neighbours' counts and shares take in part of that weight.", "The d shells of Tb and Er are wide enough to take in part of the neighbours' states, so their weight in the filled states can be too high.", "The remaining notes are on the crystal's structure and ground state.", "Tb and Er are calculated as trivalent, with their 4f electrons held in the core, so those moments and levels are left out. Their PAW files are pslibrary's, regenerated with an added f projector that was set by agreement with VASP.", "The gap in r²SCAN is usually too narrow, but the 4f levels that are left out, above all Pr's and Tb's, can really lie inside a wide gap, and make the real one narrower still."], "values": {"filled_shells": {"Tb 5d": {"electrons_per_atom": 1.8, "centre_eV": null, "lower_mark_eV": null, "upper_mark_eV": -1.2}, "Er 5d": {"electrons_per_atom": 1.8, "centre_eV": null, "lower_mark_eV": null, "upper_mark_eV": -1.2}, "S 3p": {"electrons_per_atom": 4.9, "centre_eV": -1.58, "lower_mark_eV": -2.8, "upper_mark_eV": -0.5}}, "shares_within_0.3_eV_of_the_valence_band_top_percent": {"S 3p": 97, "Er 5d": 1, "Tb 5d": 1, "the rest": 2}, "shares_within_0.3_eV_of_the_conduction_band_bottom_percent": {"Er 5d": 49, "Tb 5d": 29, "S 3p": 9, "the rest": 12}, "shares_of_the_highest_filled_state_percent": {"S 3p": 99, "the rest": 1}, "shares_of_the_lowest_empty_state_percent": {"Er 5d": 50, "Tb 5d": 29, "S 3p": 8, "the rest": 12}}, "structure": {"cell": {"a": 6.843, "b": 11.853, "c": 6.996, "beta": 109.04}, "sites": [["Na", "2a", 0, 0, 0], ["Na", "4g", 0, 0.3335, 0], ["Tb", "2d", 0, 0.5, 0.5], ["Er", "4h", 0, 0.1667, 0.5], ["S", "4i", 0.2389, 0, 0.7274], ["S", "8j", 0.2442, 0.3316, 0.7272]], "relaxed_in": "r²SCAN", "starting_structure": "a calculated one from the Alexandria database"}, "ground_state": {"method": "r²SCAN", "program": "our DFT code", "energy_above_hull_meV_per_atom": 0, "magnetic_order_without_4f_moments": "none"}, "notes_on_the_results": {"notes": ["Part of Tb 5d lies far down, among the s bands, which pull its lower mark down to −11.3 eV, and can pull its centre too, which comes out at −3.01 eV, so neither is given as a value.", "Part of Er 5d lies far down, among the s bands, which pull its lower mark down to −11.3 eV, and can pull its centre too, which comes out at −3.10 eV, so neither is given as a value."]}, "run_times": {"this_property": ["Our DFT code, r²SCAN single point with density of states (12 atoms, 100 k-points, 900-point k-mesh for the density of states): 33 s on 16 vCPUs (Intel Xeon)."]}}